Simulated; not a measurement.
{"formula": "La6Bi3AsTe2", "space_group": "C2/m", "property": "relaxed structure and formation energy", "method": {"name": "r²SCAN+rVV10", "program": "dft"}, "notes": ["A learned potential took the relaxation's first steps, and DFT finished it. No distortion of lower symmetry was looked for, except any that an order of spins or orbitals brings, so the crystal may be unstable against one.", "The values with spin–orbit coupling rest on a further run, with no atom moved. All the others leave it out.", "The hull is built from a list of measured and predicted phases of these elements, in the same method. Most of those were relaxed by a learned potential and then loosely by DFT, which in a few left the potential's cell as it was.", "Without spin–orbit coupling, which lowers free atoms of Tl, Pb, Bi and Po, the cohesive energy is too high.", "The states at the Fermi level are averaged over about 0.1 eV.", "A label such as La1 counts that element's sites, in the structure's order.", "The formation energy is relative to double hcp La, rhombohedral Bi, grey As and trigonal Te.", "Our list of phases has no other structure of this formula, so none was compared."], "values": {"formation_energy_eV_per_atom": -1.587, "energy_above_hull_meV_per_atom": 25, "cohesive_energy_eV_per_atom": 5.01, "band_gap_eV": 0.0, "states_at_fermi_level_per_eV_per_atom": 0.38, "unenhanced_sommerfeld_coefficient_mJ_per_K2_per_mol_of_atoms": 0.9, "density_g_per_cm3": 7.23, "volume_Å3_per_atom": 34.26, "magnetic_order": "none", "formation_energy_with_spin_orbit_eV_per_atom": -1.579, "band_gap_with_spin_orbit_eV": 0.0, "states_at_fermi_level_with_spin_orbit_per_eV_per_atom": 0.39, "dimensions_of_bonding": 3, "is_polar": false, "nearest_neighbours_Å": {"La–As": 3.1, "La–Bi": 3.22, "La–Te": 3.26}, "neighbours": {"La1": "1 As at 3.10 Å, 3 Bi (2 at 3.24 and 1 at 3.33 Å) and 2 Te at 3.27 Å", "La2": "3 Bi (1 at 3.22 and 2 at 3.23 Å) and 3 Te (2 at 3.26 and 1 at 3.29 Å)", "La3": "2 As at 3.15 Å, 1 Te at 3.28 Å and 3 Bi (1 at 3.28 and 2 at 3.35 Å)", "Bi1": "6 La (2 at 3.22 and 4 at 3.35 Å) [octahedron, angles 86 to 94°]", "Bi2": "6 La at 3.23 to 3.33 Å [octahedron, angles 85 to 93°]", "As": "6 La (2 at 3.10 and 4 at 3.15 Å) [AsLa₆ octahedron, angles 86 to 94°]", "Te": "6 La at 3.26 to 3.29 Å [TeLa₆ octahedron, angles 85 to 92°]"}, "lowest_mixture_of_other_formulas": [{"formula": "La4Bi3Te", "space_group": "I4/mmm", "share_of_atoms": 0.667, "formation_energy_eV_per_atom": -1.465, "structure_is_from": "Alexandria"}, {"formula": "La2AsTe", "space_group": "R-3m", "share_of_atoms": 0.333, "formation_energy_eV_per_atom": -1.906, "structure_is_from": "Alexandria"}], "energy_above_that_mixture_meV_per_atom": 25}, "structure": {"cell": {"a": 19.991, "b": 4.592, "c": 9.192, "beta": 102.97}, "sites": [["La", "4i", 0.159, 0, 0.5777], ["La", "4i", 0.165, 0, 0.0857], ["La", "4i", 0.4982, 0, 0.7331], ["Bi", "2a", 0, 0, 0], ["Bi", "4i", 0.3299, 0, 0.665], ["As", "2c", 0, 0, 0.5], ["Te", "4i", 0.3338, 0, 0.166]], "relaxed_in": "r²SCAN+rVV10", "before_relaxation": {"source": "a calculated one from the Alexandria database", "space_group": "C2/m", "cell": {"a": 20.08, "b": 4.608, "c": 9.228, "beta": 103.02}, "sites": [["La", "4i", 0.1584, 0, 0.5783], ["La", "4i", 0.1652, 0, 0.085], ["La", "4i", 0.4983, 0, 0.7323], ["Bi", "2a", 0, 0, 0], ["Bi", "4i", 0.3297, 0, 0.6647], ["As", "2c", 0, 0, 0.5], ["Te", "4i", 0.3338, 0, 0.166]]}}, "notes_on_the_results": {"notes": ["Through its 1 As and 2 Te, La1 shares edges with 3 La, and corners with 9 La (La–As/Te–La 89 to 180°). Through its 3 Te, La2 shares edges with 3 La, and corners with 9 La (La–Te–La 89 to 177°). Through its 2 As and 1 Te, La3 shares edges with 3 La, and corners with 9 La (La–As/Te–La 89 to 180°). That count leaves out Bi.", "No lower state came from starting with parallel spins."], "on_the_method": {"known_error": "On compounds with a large volume per atom in our tests, it missed measured formation enthalpies by 0.06 eV per atom and volumes by 1.7% on average. Its competing phases and elements may have used any of our builds. Put on one zero, their energies agreed within 0.13 meV per atom in nine of ten, but about one magnetic run in fifty ended in another state."}}, "run_times": {"relaxation_and_ground_state": ["The learned potential PET-MAD, first guess at the structure, which DFT may not use (12 atoms): 12 s on 4 vCPUs (AMD EPYC).", "r²SCAN+rVV10 single point (12 atoms, 25 k-points, spin-polarised): 38 s on 4 vCPUs (AMD EPYC).", "r²SCAN+rVV10 single point, 4 runs (12 atoms): from 9 s (96 k-points, light settings) to 17 s (240 k-points) on 16 vCPUs, summing to 55 s.", "r²SCAN+rVV10 relaxation (12 atoms, 96 k-points, 5 steps): 22 s on 16 vCPUs (AMD EPYC).", "r²SCAN+rVV10 single point with band energies (12 atoms, 135 k-points, bands at 182 k-points): 27 s on 16 vCPUs (AMD EPYC).", "r²SCAN+rVV10 single point with density of states (12 atoms, 64 k-points, 512-point k-mesh for the density of states): 21 s on 16 vCPUs (AMD EPYC).", "r²SCAN+rVV10+SOC single point with density of states (12 atoms, 64 k-points, 512-point k-mesh for the density of states): 2.0 min on 16 vCPUs (AMD EPYC).", "Together these used 69 vCPU-minutes."]}}